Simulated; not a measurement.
{"film": "amorphous Ga–Zn oxide (Ga:Zn = 1:5)", "defect": "one H in an oxygen vacancy", "method": "Plane-wave PAW DFT in VASP 6.6.1, with the potentials In_d, Ga_d_GW, Zn, O and H, at 450 eV, in a periodic amorphous cell of about 72 metal atoms, made self-consistent at the one k-point (¼, ¼, ¼). Each run begins with a rough one in PBEsol, which in a charged cell gives a BRMIX warning, as it starts from neutral atoms. Every run is a single point at a structure that r²SCAN relaxed in our DFT code, in a cell that a learned potential had quenched. A defect's structure is a minimum from a search about one site. It needn't be the lowest there, nor its charge the stable one. The cell has one defect for about 100 O, and a uniform background cancels any charge. Its O are matched to the perfect film's by the least movement, which also names any vacant site, and a distance from the defect is from the nearest of that site and its H. r²SCAN and LAK are meta-GGAs, and HSE06 is a screened hybrid. A quadrupole coupling, as NMR sees it, is C_Q = eQV_zz/h, where V_zz is the largest principal value in size of the electric field gradient at the nucleus, with the atoms at rest and no spin. η is that tensor's asymmetry, from 0 to 1, and near 1 the sign of C_Q means little. Q is 2.85783 for ²H, −25.58 for ¹⁷O, 772 for ¹¹⁵In, 107 for ⁷¹Ga and 122 for ⁶⁷Zn, in mb (Pyykkö, Mol. Phys. 116, 1328, 2018), the last good to 8%. The cores are frozen, so their polarisation is left out. The atoms described are any H, any hydroxyl's O, the nearest metal to any H on metal and, where electrons are trapped, the nearby metal or pair of metals whose spheres gain most s electrons in r²SCAN. Beside an H, those must also match the metals that hold the electrons in our DFT code. If that leaves no O or no metal, the most changed one is added, which is that within 4 Å whose 1s level the defect moves most, up or down. In, Ga and Zn count as bonded to O within 2.65, 2.35 and 2.5 Å, and to H within 2.45, 2.2 and 2.25, and H to O within 1.3.", "film's_making": "The film is modelled by 7 cubic, periodic and stoichiometric cells of 150 atoms, with no surface and no hydrogen of their own. A learned potential cooled each from a melt, at 30 K/ps from 1,900 to 700 K, at no pressure. Most compositions were cooled more slowly, but those like this one then tend to crystallise. 1 more of this film's cells was dropped for beginning to crystallise. r²SCAN relaxed the cells to zero pressure, though a cube keeps a shear stress of about 1 GPa, and aged them: it put a vacancy (neutral, and +2) or a proton at each O, or a hydride beside each metal atom, relaxed, undid that and relaxed again, and kept any form that was over 0.04 eV lower with no O–O or metal–metal bond. A wider search can still find lower ones. A sputtered or ALD film isn't made so, and its structure may differ.", "known_errors": "Against PySCF's r²SCAN with all electrons in 11 small molecules, the gradients at In, Ga and Zn were on average 10 to 12% too small with the usual potentials, and 2 to 4% with semicore ones, which free the next s and p shells. With either they were about 4% too small at O, and 3% too large at H. In four cells of amorphous InGaZnO₄, semicore potentials raised In's by 10%, Ga's by 9% and Zn's by 4%. No value here is corrected for that. In five defects' cells with the usual potentials, a cutoff of 600 eV or four k-points moved an element's in r²SCAN by under 1% on average. No larger cell was tried, and no second code has repeated a film.", "lab_check": "Against seven measured couplings of Zn, Ga and O in crystalline oxides and hydroxides, r²SCAN's median miss was 20%, which misses our bar of 15%, LAK's 20% and HSE06's 18%. r²SCAN's were 20 to 26% too small at three Ga, 43% at the one Zn, and up to 17% too large at three O. With semicore potentials, which we tried afterwards, its median miss was 18%. We found none at In or H, or in a film.", "series": "Quadrupole couplings: single H atoms in oxygen vacancies in amorphous Ga–Zn oxide (Ga:Zn = 1:5)", "cell": {"name": "cell 2, site 83", "atoms_with_no_defect": "Ga12 Zn60 O78", "side_Å": 12.43, "film's_density_g/cm³": 5.27}, "charge": "+1", "hydrogen_is": "H on metal", "metals_about_the_vacant_site_in_the_perfect_film": "GaZn2", "atoms_within_4_Å_of_the_defect_or_described_below,_by_their_numbers_in_this_cell,_xyz_in_Å": "the vacant site: 0.24 0.12 0.50; H 149: 0.00 0.00 0.00; Ga 3: 0.98 0.63 -1.15; Zn 32: -0.58 -1.66 0.36; Zn 28: 1.12 0.08 2.99; O 90: 1.19 2.39 -0.53; O 99: 2.24 -1.01 2.04; O 116: -2.04 -1.61 -0.94; Zn 48: 2.45 -1.58 0.19; O 73: 2.67 -0.06 -1.03; Zn 37: 1.84 2.44 1.24; O 80: 0.95 -2.77 -0.08; O 95: 0.39 0.53 -2.89; O 140: -1.39 2.21 2.11; O 115: -1.11 -2.27 2.20; O 87: 1.99 1.88 2.99; O 121: -0.44 0.11 4.03; Zn 52: -1.99 -1.00 3.38; O 92: -3.32 -0.17 1.87; Ga 9: -3.10 1.70 1.57; Zn 53: -3.65 -1.27 0.14; Zn 25: -2.52 -1.02 -2.82; Zn 41: -1.12 1.61 -3.41; O 88: -3.46 1.88 -0.21; Ga 0: 0.53 -1.10 -3.81", "about_this_form": ["The film doesn't go back once this defect is undone, so its changes include a lasting rearrangement."], "nuclei": [{"nucleus": "²H of atom 149", "is": "an H on metal", "neighbours_(and_how_many_O_each_metal_has)": "Ga at 1.64 Å (3 O), Zn at 1.79 Å (3 O); nearest O at 2.73 and 2.77 Å", "C_Q_MHz": {"r²SCAN": 0.074, "LAK": 0.076, "HSE06": 0.076}, "η": {"r²SCAN": 0.2, "LAK": 0.2, "HSE06": 0.2}}, {"nucleus": "¹⁷O of atom 99", "is": "the most changed O within 4 Å", "neighbours_(and_how_many_O_each_metal_has)": "Zn at 1.83 Å (3 O), Zn at 1.90 Å (4 O), Zn at 1.94 Å (4 O)", "from_the_defect_Å": 2.76, "in_the_perfect_film": "Zn at 1.87 Å (4 O), Zn at 1.91 Å (4 O), Zn at 1.93 Å (4 O)", "moved_from_there_Å": 0.18, "in_the_perfect_film_in_r²SCAN": {"C_Q_MHz": 3.07, "η": 0.17}, "C_Q_MHz": {"r²SCAN": 4.3, "LAK": 3.96, "HSE06": 4.48}, "η": {"r²SCAN": 0.58, "LAK": 0.59, "HSE06": 0.57}}, {"nucleus": "⁷¹Ga of atom 3", "is": "the nearest metal to an H on metal", "neighbours": "O at 1.82, 1.84 and 1.88 Å; H at 1.64 Å; nearest metal Zn at 2.97 Å", "from_the_defect_Å": 1.64, "in_the_perfect_film": "O at 1.83, 1.84, 1.84 and 1.89 Å; nearest metal Zn at 2.96 Å", "moved_from_there_Å": 0.09, "in_the_perfect_film_in_r²SCAN": {"C_Q_MHz": -13.5, "η": 0.99}, "C_Q_MHz": {"r²SCAN": 9.7, "LAK": 9.6, "HSE06": 10.2}, "η": {"r²SCAN": 0.4, "LAK": 0.38, "HSE06": 0.4}}], "other_atoms_within_4_Å": {"columns": "the atom (and its neighbours), its distance from the defect in Å, C_Q in MHz in the perfect film in r²SCAN, the same here in r²SCAN, LAK and HSE06, and η here in r²SCAN", "rows": ["Zn 32 (3 O and 1 H, was 4 O) 1.79 9.6 22.2 22.4 22.4 0.56", "Zn 28 (3 O, was 4 O) 2.63 -23.4 51.8 52.6 52.6 0.64", "O 90 (GaZn3) 2.67 2.19 2.53 2.37 2.63 0.62", "O 116 (Zn4) 2.77 -1.80 -2.05 -1.87 -2.11 0.88", "Zn 48 (4 O) 2.81 20.1 13.5 13.5 13.9 0.72", "O 73 (GaZn2) 2.86 4.10 3.68 3.48 3.83 0.61", "Zn 37 (3 O) 2.92 49.5 47.5 48.1 48.5 0.67", "O 80 (GaZn2) 2.93 3.46 4.39 4.12 4.55 0.59", "O 95 (Ga2Zn) 2.97 5.34 4.89 4.55 5.12 0.52", "O 140 (GaZn2) 3.10 4.63 -3.86 -3.65 -3.99 0.92", "O 115 (Zn4) 3.22 -1.82 -2.40 -2.35 -2.43 0.92", "O 87 (GaZn3) 3.52 -3.87 -3.19 -3.07 -3.30 0.78", "O 121 (Zn4) 3.60 -1.32 1.96 1.86 2.03 0.97", "Zn 52 (5 O) 3.81 16.6 17.3 17.7 17.7 0.72", "O 92 (GaZn3) 3.81 -2.90 -2.87 -2.72 -3.01 0.22", "Ga 9 (4 O) 3.84 -10.9 10.1 10.1 10.5 0.79", "Zn 53 (4 O) 3.86 -21.3 -20.5 -20.8 -21.3 0.31", "Zn 25 (4 O) 3.92 -12.5 -9.6 -9.7 -10.1 0.57", "Zn 41 (4 O) 3.93 26.9 27.5 28.0 28.0 0.62", "O 88 (GaZn2) 3.94 4.85 4.83 4.48 5.01 0.37", "Ga 0 (4 O) 4.00 -12.2 -19.2 -19.1 -20.2 0.07"]}, "run_times": ["r²SCAN ground state, with core levels and field gradients, in VASP, 2 runs (150 atoms): 541 to 600 s each on 16 vCPUs (AMD EPYC).", "LAK ground state, with core levels and field gradients, in VASP (150 atoms): 556 s on 16 vCPUs (AMD EPYC).", "HSE06 ground state, with core levels and field gradients, in VASP (150 atoms): 3,041 s on 16 vCPUs (AMD EPYC)."]}